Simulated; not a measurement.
{"formula": "Sr4CuTi3O12", "space_group": "Im-3m", "property": "Bader charges", "method": {"name": "r²SCAN, with Bader's analysis of the density", "program": "our DFT code", "known_error": "In our tests on over 100 crystals, our DFT code's and VASP's mean charges of an element differed by 0.01 e in the median, and by about 0.3 e at most, in perchlorates, where our DFT code's match a calculation with all the electrons."}, "notes": ["Sites are numbered by element in the order of the structure's list, and are given only where an element's atoms differ by 0.05 e or more.", "A Bader charge is not an oxidation state: in a salt it's usually smaller, and in an alloy it also counts how the atoms share the space.", "Our own script averages the atoms' charges, and gives any maximum of the density on a bond between two like atoms of a non-metal or metalloid to those atoms.", "Electrons between the atoms, as in an electride, count as an atom's unless the density has a maximum there.", "The remaining notes are on the crystal's structure and ground state.", "Without a U, r²SCAN can turn an insulating oxide or halide with moments into a metal.", "r²SCAN can give a metal moments that are too large, or that the real one lacks, and can choose the wrong order."], "caution": "The crystal's structure or ground state is in some doubt; see the notes after the results.", "structure": {"cell": {"a": 7.778}, "sites": [["Sr", "8c", 0.25, 0.25, 0.25], ["Cu", "2a", 0, 0, 0], ["Ti", "6b", 0, 0.5, 0.5], ["O", "12d", 0.25, 0, 0.5], ["O", "12e", 0.2504, 0, 0]], "relaxed_in": "r²SCAN", "starting_structure": "a calculated one from the Alexandria database"}, "values": {"mean_charges_e": {"Sr": 1.63, "Cu": 1.52, "Ti": 2.32, "O": -1.25}, "charges_of_unlike_sites_e": {"O1": -1.3, "O2": -1.2}, "mean_basin_volumes_Å3": {"Sr": 15.4, "Cu": 7.1, "Ti": 6.6, "O": 12.2}}, "ground_state": {"method": "r²SCAN", "program": "our DFT code", "energy_above_hull_meV_per_atom": 56, "magnetic_order": "ferromagnetic", "kind_of_order_is_decided_in_this_method": false}, "notes_on_the_results": {"notes": ["The remaining notes are on the crystal's structure and ground state.", "The magnetic order is undecided, since the lowest states are too close to rank with confidence.", "The ground state's Fermi level lies about 1.5 eV below a gap of about 1.4 eV, with 3 holes between them for every 20 atoms."]}, "run_times": {"this_property": ["Our DFT code, r²SCAN single point with Bader charges (20 atoms, 8×8×8 k-mesh, spin-polarised): 18 s on 16 vCPUs (AMD EPYC)."]}}